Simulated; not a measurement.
{"formula": "Cu2CdGeSe3S", "space_group": "Cm", "property": "point defect", "of": {"defect": "Ge vacancy"}, "method": {"name": "HSE06 supercell at one k-point, with the atoms held where r²SCAN left them after a search in PBEsol, and corrected for its size", "program": "VASP 6.6.1, with our DFT code for the band gap and the permittivities, and pydefect 0.10.1 for the correction"}, "notes": ["Charges from +2 to −4 were calculated, in a supercell of 48 atoms whose images lie 10.5 Å apart. There, at one mean-value k-point, away from Γ, VASP relaxed 42 defect structures with PBEsol, and then, with r²SCAN, the best at each charge that the defect held. A relaxation stops, often at its first step in the second functional, once it is predicted to gain under 4 meV more in the first or 8 meV in the second, and that gain is counted. One that runs out of steps may have up to 50 meV left. The size correction (after Kumagai and Oba) uses a static permittivity of 11.6 to 12.0 by axis, from our DFT code's perturbation theory with r²SCAN. That functional gives this crystal a direct gap of only 0.30 eV, so the permittivity is a rough one, from a coarse k-mesh that avoids the points of high symmetry.", "At a charge of −2 or above, the vacancy's holes can bond the anions around it in many ways. So further starting structures brought those anions together, or moved one towards the empty site. The most promising new structures, if any, were also relaxed in r²SCAN, and count where it finds them clearly lower. A still lower one isn't ruled out.", "The remaining notes are on the crystal's structure and ground state.", "r²SCAN puts Cu's and Ag's filled d levels too high, so such a compound's gap is typically 0.6 to 1.1 eV too narrow, and can close."], "caution": "Some of these results are doubtful; see the notes after them.", "values": {"host_band_gap_eV": 1.02}, "structure": {"cell": {"a": 8.054, "b": 8.074, "c": 6.76, "beta": 126.05}, "sites": [["Cu", "4b", 0, 0.2356, 0], ["Cd", "2a", 0.4869, 0, 0.4781], ["Ge", "2a", 0.9993, 0, 0.4831], ["Se", "2a", 0.6307, 0, 0.2102], ["Se", "4b", 0.1311, 0.2315, 0.757], ["S", "2a", 0.0929, 0, 0.2239]], "relaxed_in": "r²SCAN", "starting_structure": "a calculated one from the Open Quantum Materials Database"}, "ground_state": {"method": "r²SCAN", "program": "our DFT code", "energy_above_hull_meV_per_atom": 9, "magnetic_order": "none"}, "notes_on_the_results": {"notes": ["VASP then ran HSE06 on seven of the defect's structures and on the perfect cell, with the atoms held. Those are the states that were stable in r²SCAN or might become so, and the hybrid hasn't tested any other charge. The valence-band top is the perfect cell's highest level, moved by r²SCAN's step from its k-point to the true top, and the gap of 1.0 eV is HSE06's by our DFT code.", "The study in r²SCAN has these doubts. The closed shell at a charge of 0 came out unstable beside a stable open one, from whose structure it wasn't started. So a lower form or spin of it may have been missed, and its energy and levels aren't settled. That charge may be the lowest in mid-gap, so the energy there isn't settled. The hybrid ran only on its structures, so a level beside a charge of 0 isn't settled here either.", "As the Fermi level rises through the gap, the defect's charge seems to go from +2 to +1, then −1. (+2/+1) lies 0.39 eV above the valence-band top and 0.63 eV below the conduction-band bottom. (+1/−1) isn't settled, and came out 0.56 eV above the valence-band top and 0.46 eV below the conduction-band bottom. It takes more than one electron at once (negative U), and there the charge 0 lies 0.14 eV higher.", "Counting from the valence-band top, the study from r²SCAN's energies, in the same gap, has (+2/−1) at 0.41 eV. Not all of that study's levels are settled.", "At a charge of −1, with one unpaired electron and 34% of the atoms' spin on one Se, its nearest S (at first 2.28 Å away) moves about 0.05 Å inwards, and its 3 nearest Se (at first 2.40 Å away) move by up to 0.7 Å inwards, and two Se have formed a bond of 2.48 Å. At a charge of +1, with one unpaired electron and 68% of the atoms' spin on one S and three Se, one Se atom nearby moves 2.5 Å, into the empty site, and then has 1 S at 2.49 Å and 2 Se at 2.51 Å. At a charge of +2, one Se atom nearby moves 2.4 Å, into the empty site, and then has 1 S at 2.40 Å and 2 Se at 2.45 Å.", "At a charge of +1 and +2 it has in effect become Se on Ge's site beside a vacancy of Se. No barrier to that change was calculated, so a plain vacancy may persist, with other levels. Only the nearest neighbours are listed, so longer bonds may be left out."], "on_the_method": {"known_error": "This sort of defect wasn't checked systematically, but donors' levels deeper than 0.1 eV were 0.3 eV from measured ones on average, and anion vacancies' 0.5 eV."}}, "run_times": {"this_property": ["Our DFT code, r²SCAN single point (8 atoms, 60 k-points): 16 s on 4 vCPUs (Intel Xeon Platinum 8175M).", "Our DFT code, HSE06 single point with band energies (8 atoms, 80 k-points, bands at 1 k-point): 80 s on 16 vCPUs (AMD EPYC).", "Our DFT code, r²SCAN single point with band energies (8 atoms, 5×5×5 k-mesh, bands at 4 k-points): 15 s on 4 vCPUs (AMD EPYC).", "Our DFT code, r²SCAN DFPT permittivity and Born charges with their ground state (8 atoms, 48 k-points): 2.5 min on 16 vCPUs (AMD EPYC).", "Our DFT code, r²SCAN DFPT Γ-point phonons with their ground state (8 atoms, 48 k-points): 15 min on 16 vCPUs (AMD EPYC).", "pydefect, finite-size charge corrections, 44 runs: 1 to 3 s each on 4 vCPUs, summing to 97 s.", "Its runs, timed or not, include those on the perfect crystal, and the semilocal search for the defect's structures."]}}